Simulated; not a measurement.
{"series": "Ions by the loss of F from SiFIX, in the gas", "what_changes": "the ligand X", "about": "These values are gathered from the members' own records, and the series may have further members that aren't given here. A pair of members is compared in the methods that have both. The methods disagree on it if two put it in opposite orders, each by more than any stated margin, and it's otherwise too close to tell if one is within that margin. Signs are counted likewise. A percentage is null where the mean size is within the margin. Agreement between methods doesn't show that they're right.", "quantities": [{"quantity": "the threshold at 0 K of dissociative attachment, with the electron on what is lost, in eV", "methods_and_checks": ["A threshold is the least energy that an electron has to bring for the parts at rest, with no barrier or resonance calculated, and a negative one means that the step gives out energy. Single points in PySCF, in a triple-zeta basis with diffuse functions (quadruple zeta for CCSD(T)), on ωB97X-D3(BJ) structures, with a shared spin–orbit shift and, unless the value is vertical, zero-point energy. A member may never have been made. Each ion has the lowest form that any start reached. Other isomers weren't searched for, and may lie lower. Thresholds of attachment aren't checked against measurements."], "members": [{"member": "e⁻ + SiHFI → SiHI + F⁻ (X = H)", "ωB97M-V": 1.59, "PBE0-D3(BJ)": 1.83, "r²SCAN-D4": 2.01, "B2GP-PLYP-D3(BJ)": 1.72, "CCSD(T)": 1.67}, {"member": "e⁻ + SiFClI → SiClI + F⁻ (X = Cl)", "ωB97M-V": 1.22, "PBE0-D3(BJ)": 1.45, "r²SCAN-D4": 1.62, "B2GP-PLYP-D3(BJ)": 1.33, "CCSD(T)": 1.33}, {"member": "e⁻ + SiFBrI → SiBrI + F⁻ (X = Br)", "ωB97M-V": 1.22, "PBE0-D3(BJ)": 1.44, "r²SCAN-D4": 1.61, "B2GP-PLYP-D3(BJ)": 1.32, "CCSD(T)": 1.32}], "agreement": {"margin": 0.05, "all methods": {"on_each_member's_sign": {"agree": 3, "disagree": 0}, "on_each_pair's_order": {"agree": 2, "disagree": 0, "too_close_to_tell": 1}}, "PBE0-D3(BJ) against ωB97M-V": {"on_each_member's_sign": {"agree": 3, "disagree": 0}, "on_each_pair's_order": {"agree": 2, "disagree": 0, "too_close_to_tell": 1}, "mean_difference": 0.23, "mean_absolute_difference_as_percent_of_the_mean_size": 17.1, "mean_absolute_difference_in_changes_between_members_as_percent_of_their_mean_size": 5.4}, "r²SCAN-D4 against ωB97M-V": {"on_each_member's_sign": {"agree": 3, "disagree": 0}, "on_each_pair's_order": {"agree": 2, "disagree": 0, "too_close_to_tell": 1}, "mean_difference": 0.403, "mean_absolute_difference_as_percent_of_the_mean_size": 30.0, "mean_absolute_difference_in_changes_between_members_as_percent_of_their_mean_size": 8.1}, "B2GP-PLYP-D3(BJ) against ωB97M-V": {"on_each_member's_sign": {"agree": 3, "disagree": 0}, "on_each_pair's_order": {"agree": 2, "disagree": 0, "too_close_to_tell": 1}, "mean_difference": 0.113, "mean_absolute_difference_as_percent_of_the_mean_size": 8.4, "mean_absolute_difference_in_changes_between_members_as_percent_of_their_mean_size": 8.1}, "CCSD(T) against ωB97M-V": {"on_each_member's_sign": {"agree": 3, "disagree": 0}, "on_each_pair's_order": {"agree": 2, "disagree": 0, "too_close_to_tell": 1}, "mean_difference": 0.0967, "mean_absolute_difference_as_percent_of_the_mean_size": 7.2, "mean_absolute_difference_in_changes_between_members_as_percent_of_their_mean_size": 8.1}}}, {"quantity": "the threshold at 0 K of dissociative ionisation, in eV", "methods_and_checks": ["A threshold is the least energy that an electron has to bring for the parts at rest, with no barrier or resonance calculated, and a negative one means that the step gives out energy. Single points in PySCF, in a triple-zeta basis with diffuse functions (quadruple zeta for CCSD(T)), on ωB97X-D3(BJ) structures, with a shared spin–orbit shift and, unless the value is vertical, zero-point energy. A member may never have been made. Each ion has the lowest form that any start reached. Other isomers weren't searched for, and may lie lower. The check that follows covers only the members that are marked as within it. On 16 measured thresholds of dissociative ionisation (of halomethanes, three hydrides and three carbonyls), ωB97M-V is off by a mean of 0.25 eV (2.1%), which passes the limit of 3% that was set beforehand, as do its trends."], "members": [{"member": "e⁻ + SiHFI → SiHI⁺ + F + 2 e⁻ (X = H)", "ωB97M-V": 13.73, "PBE0-D3(BJ)": 13.69, "r²SCAN-D4": 13.83, "B2GP-PLYP-D3(BJ)": 13.71, "CCSD(T)": 13.79}, {"member": "e⁻ + SiFClI → SiClI⁺ + F + 2 e⁻ (X = Cl)", "ωB97M-V": 13.67, "PBE0-D3(BJ)": 13.63, "r²SCAN-D4": 13.75, "B2GP-PLYP-D3(BJ)": 13.67, "CCSD(T)": 13.76}, {"member": "e⁻ + SiFBrI → SiBrI⁺ + F + 2 e⁻ (X = Br)", "ωB97M-V": 13.55, "PBE0-D3(BJ)": 13.48, "r²SCAN-D4": 13.6, "B2GP-PLYP-D3(BJ)": 13.52, "CCSD(T)": 13.61}], "agreement": {"margin": 0.05, "all methods": {"on_each_member's_sign": {"agree": 3, "disagree": 0}, "on_each_pair's_order": {"agree": 2, "disagree": 0, "too_close_to_tell": 1}}, "PBE0-D3(BJ) against ωB97M-V": {"on_each_member's_sign": {"agree": 3, "disagree": 0}, "on_each_pair's_order": {"agree": 3, "disagree": 0}, "mean_difference": -0.05, "mean_absolute_difference_as_percent_of_the_mean_size": 0.4, "mean_absolute_difference_in_changes_between_members_as_percent_of_their_mean_size": 16.7}, "r²SCAN-D4 against ωB97M-V": {"on_each_member's_sign": {"agree": 3, "disagree": 0}, "on_each_pair's_order": {"agree": 3, "disagree": 0}, "mean_difference": 0.0767, "mean_absolute_difference_as_percent_of_the_mean_size": 0.6, "mean_absolute_difference_in_changes_between_members_as_percent_of_their_mean_size": 27.8}, "B2GP-PLYP-D3(BJ) against ωB97M-V": {"on_each_member's_sign": {"agree": 3, "disagree": 0}, "on_each_pair's_order": {"agree": 2, "disagree": 0, "too_close_to_tell": 1}, "mean_difference": -0.0167, "mean_absolute_difference_as_percent_of_the_mean_size": 0.1, "mean_absolute_difference_in_changes_between_members_as_percent_of_their_mean_size": 16.7}, "CCSD(T) against ωB97M-V": {"on_each_member's_sign": {"agree": 3, "disagree": 0}, "on_each_pair's_order": {"agree": 2, "disagree": 0, "too_close_to_tell": 1}, "mean_difference": 0.07, "mean_absolute_difference_as_percent_of_the_mean_size": 0.5, "mean_absolute_difference_in_changes_between_members_as_percent_of_their_mean_size": 16.7}}}, {"quantity": "the threshold at 0 K of dissociative attachment, with the electron on what remains, in eV", "methods_and_checks": ["A threshold is the least energy that an electron has to bring for the parts at rest, with no barrier or resonance calculated, and a negative one means that the step gives out energy. Single points in PySCF, in a triple-zeta basis with diffuse functions (quadruple zeta for CCSD(T)), on ωB97X-D3(BJ) structures, with a shared spin–orbit shift and, unless the value is vertical, zero-point energy. A member may never have been made. Each ion has the lowest form that any start reached. Other isomers weren't searched for, and may lie lower. Thresholds of attachment aren't checked against measurements."], "members": [{"member": "e⁻ + SiHFI → SiHI⁻ + F (X = H)", "ωB97M-V": 3.52, "PBE0-D3(BJ)": 3.45, "r²SCAN-D4": 3.61, "B2GP-PLYP-D3(BJ)": 3.62, "CCSD(T)": 3.54}, {"member": "e⁻ + SiFClI → SiClI⁻ + F (X = Cl)", "ωB97M-V": 3.12, "PBE0-D3(BJ)": 3.06, "r²SCAN-D4": 3.25, "B2GP-PLYP-D3(BJ)": 3.2, "CCSD(T)": 3.16}, {"member": "e⁻ + SiFBrI → SiBrI⁻ + F (X = Br)", "ωB97M-V": 3.02, "PBE0-D3(BJ)": 2.95, "r²SCAN-D4": 3.14, "B2GP-PLYP-D3(BJ)": 3.08, "CCSD(T)": 3.04}], "agreement": {"margin": 0.05, "all methods": {"on_each_member's_sign": {"agree": 3, "disagree": 0}, "on_each_pair's_order": {"agree": 3, "disagree": 0}}, "PBE0-D3(BJ) against ωB97M-V": {"on_each_member's_sign": {"agree": 3, "disagree": 0}, "on_each_pair's_order": {"agree": 3, "disagree": 0}, "mean_difference": -0.0667, "mean_absolute_difference_as_percent_of_the_mean_size": 2.1, "mean_absolute_difference_in_changes_between_members_as_percent_of_their_mean_size": 2.0}, "r²SCAN-D4 against ωB97M-V": {"on_each_member's_sign": {"agree": 3, "disagree": 0}, "on_each_pair's_order": {"agree": 3, "disagree": 0}, "mean_difference": 0.113, "mean_absolute_difference_as_percent_of_the_mean_size": 3.5, "mean_absolute_difference_in_changes_between_members_as_percent_of_their_mean_size": 8.0}, "B2GP-PLYP-D3(BJ) against ωB97M-V": {"on_each_member's_sign": {"agree": 3, "disagree": 0}, "on_each_pair's_order": {"agree": 3, "disagree": 0}, "mean_difference": 0.08, "mean_absolute_difference_as_percent_of_the_mean_size": 2.5, "mean_absolute_difference_in_changes_between_members_as_percent_of_their_mean_size": 8.0}, "CCSD(T) against ωB97M-V": {"on_each_member's_sign": {"agree": 3, "disagree": 0}, "on_each_pair's_order": {"agree": 3, "disagree": 0}, "mean_difference": 0.0267, "mean_absolute_difference_as_percent_of_the_mean_size": 0.8, "mean_absolute_difference_in_changes_between_members_as_percent_of_their_mean_size": 4.0}}}]}